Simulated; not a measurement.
{"step": "Al(CH3CH(CH2)CH3)2I* → Al(CH3CH(CH2)CH3)2* + I*", "abbreviations": {"CH3CH(CH2)CH3": "isobutyl, C4H9"}, "face": "Al₃Ta(110)", "about": "Part of a network of reactions for the thermal atomic layer deposition of Al3Ta on itself. The slab was cut from the crystal at rev-vdW-DF2's lattice (a = 3.846, c = 8.550 Å), and is 8.1 Å thick, with its lowest 57% of atoms held and Al outermost. In rev-vdW-DF2 it had the lowest surface energy of 23 endings of 9 low-index faces that aren't polar, each in its smallest cell, at chemical potentials midway between those of the film's equilibria with its two neighbouring solids. In rev-vdW-DF2's tests of this slab with Cl, CO and an adatom, a finer k-mesh than the energies' moved an energy of adsorption by up to 0.01 eV (0.7%), a wider cell (where the site was the same) by 0.01 eV (0.6%), and more held layers by 0.04 eV (2.3%), where the percentages are of those energies' mean size.", "method": "Plane-wave PAW DFT in our DFT code. rev-vdW-DF2 made the structures and vibrations, from starts that learned potentials proposed, and r²SCAN+rVV10, optB88-vdW and RPBE are single points on those structures. optB88-vdW is close kin to rev-vdW-DF2, so their agreement shows little, and RPBE has no dispersion, so it binds large fragments too weakly. A star marks what is adsorbed. Each fragment is alone in its cell on a clean face, where a film that grows is crowded and rough. Energies are electronic, with no zero-point energy unless they say so. The slab is Al88Ta24, with its lowest 64 atoms held, in a cell of 1.86 nm² by 27.5 Å, with a dipole correction. Its k-mesh is 2×2 shifted for structures and 3×3 shifted for energies, which are extrapolated from a Gaussian smearing of 0.2 eV. Each energy had a search for lower electronic states. rev-vdW-DF2's also tested for a magnet, and the other methods have spin only where it found one. Wavenumbers are with the slab held still, so by the reduced mass the stretch of a bond to one of its atoms is too low, by up to about half where that atom is much the lighter. Reactants and products are each at their lowest found, and apart, from runs that aren't among those timed here. Free molecules and solids were relaxed in rev-vdW-DF2 too, in cells and meshes of their own, and each method has one cutoff for them and the slab. Atoms count as bonded within 1.22 times the sum of their covalent radii plus 0.1 Å, and hollows of different stacking aren't told apart.", "search": "The learned potential PET-MAD began 18 scans and 40 guesses with the bonds half made, and refined the lowest, which it also tried at 24 other places. Another learned potential climbed from 32 copies of the lowest tops. DFT tried 5 of the lowest paths, and a lower one may exist. Moves between sites and conformers are taken to be faster than the step. One calculator jumped between all these structures, which is the likely cause of any warning on its trajectory's energy.", "known_errors": ["Against 15 barriers of small molecules on Ru, Rh, Ir and NiAl, derived from measurements (three are those of functionals that match molecular beams, one of them RPBE), the mean absolute error was 0.41 eV (46% of the mean size) in rev-vdW-DF2, 0.50 (55%) in r²SCAN+rVV10, 0.35 (39%) in optB88-vdW and 0.16 (18%) in RPBE. On average rev-vdW-DF2 put the 7 from the gas 0.56 eV (77%) too low, the 5 splittings on the surface 0.29 eV (31%) too low and the 3 recombinations 0.28 eV (22%) too high. In rev-vdW-DF2, 29 differences between them of over 0.2 eV (0.87 on average) were 58% off, and 86% had the right sign. So rev-vdW-DF2 missed our pass mark (0.2 eV and 25%, with differences under 50% off and 85% right in sign). RPBE met it. Trends between faces are barely tested. No measured case had a halogen, a precursor or a large ligand, or was on Mo or a silicide.", "In all 26 whole reactions that were checked against tabulated enthalpies (of metal halides, carbonyls and RuO₄), all four methods put the way from the gaseous precursor to the film too far uphill, by a mean 1.6 to 1.9 eV a molecule (47% to 57% of the mean size). Their spread doesn't show this error, and how it's shared among the steps is unknown.", "A random 162 steps were searched again on PET-MAD alone, about three times as hard and from another seed. In rev-vdW-DF2 its top was over 0.1 eV lower (about 14% of a typical barrier) in 24, and that much higher in 11. Only 10 of the lower ones were converged saddles that lead to the products, and those were at most 0.5 eV lower.", "As a test of the program alone, VASP made r²SCAN+rVV10 single points on the same structures for 1099 steps of smaller fragments without spin. Its barriers differed from our DFT code's by a mean 0.004 eV (0.6% of their mean size), and by at most 0.03."], "outcome": "The top is a saddle that was converged on DFT's forces, with a negative curvature along its mode. DFT relaxations from its two sides gave the structures before and after it. Those could stop at 0.05 eV/Å, so either may be a shelf and no true minimum.", "top_above_the_reactants_eV": {"r²SCAN+rVV10": 0.81, "optB88-vdW": 0.54, "RPBE": 0.61}, "top_above_the_free_molecule_eV": {"r²SCAN+rVV10": -1.03, "optB88-vdW": -1.18, "RPBE": 0.38, "signs": "differ, but only by RPBE's"}, "reaction_energy_eV": {"rev-vdW-DF2": 0.07, "r²SCAN+rVV10": 0.17, "optB88-vdW": 0.05, "RPBE": 0.06, "range": "0.12 eV, of values near zero (0.12 eV without RPBE)", "signs": "agree"}, "rates": {"about": "By transition-state theory, at kT/h over the highest in free energy of the top and the two sides, with no tunnelling, diffusion or count of equivalent paths. Where two fragments meet, a constant is per site, and is to be multiplied by both coverages. The adsorbate's atoms vibrate harmonically on a rigid slab, with imaginary modes and those under 50 cm⁻¹ raised to that, which understates the entropy of what is loosely bound.", "°C": [200, 300, 400], "forward": {"rev-vdW-DF2_zero_point_change_to_the_top_eV": -0.03, "rev-vdW-DF2_prefactor_over_the_top_at_300_°C_per_s": "7.7e+12", "log10_rate_constant_per_s": {"rev-vdW-DF2": [6.9, 7.9, 8.7], "r²SCAN+rVV10": [4.6, 6.0, 7.1], "optB88-vdW": [7.4, 8.4, 9.1], "RPBE": [6.7, 7.8, 8.6], "range": [2.8, 2.4, 2.0], "range_without_RPBE": [2.8, 2.4, 2.0]}}, "backward": {"rev-vdW-DF2_zero_point_change_to_the_top_eV": 0.01, "rev-vdW-DF2_prefactor_over_the_top_at_300_°C_per_s": "1.0e+12", "log10_rate_constant_per_s": {"rev-vdW-DF2": [6.4, 7.4, 8.1], "r²SCAN+rVV10": [5.1, 6.3, 7.1], "optB88-vdW": [6.7, 7.7, 8.3], "RPBE": [6.1, 7.1, 7.8], "range": [1.6, 1.4, 1.2], "range_without_RPBE": [1.6, 1.4, 1.2]}}, "from_the_gas": {"about": "Of an ideal gas that is trapped at every collision, and then either leaves or takes this step, on 15 sites a nm².", "collisions_per_site_and_s_at_10_Pa": [4900.0, 4500.0, 4100.0], "log10_chance_per_collision": {"rev-vdW-DF2": [0.0, 0.0, 0.0], "r²SCAN+rVV10": [0.0, 0.0, 0.0], "optB88-vdW": [0.0, 0.0, 0.0], "RPBE": [-10.6, -9.8, -9.2], "range": [10.6, 9.8, 9.2], "range_without_RPBE": [0.0, 0.0, 0.0]}}}, "in_rev-vdW-DF2": {"apart": {"Al(CH3CH(CH2)CH3)2I*": "Al to 3 Al and 1 Ta; C to 1 Al; I to 1 Al", "Al(CH3CH(CH2)CH3)2*": "Al to 3 Al and 1 Ta", "I*": "I to 2 Al"}, "along_the_path": {"before": {"eV_against_the_top_on_the_structures_mesh": -0.49, "parting_Al1–I28_Å": 2.97, "bonded": "Al to 2 Al and 1 Ta; I to 1 Al"}, "top": {"eV_against_the_top_on_the_structures_mesh": 0.0, "parting_Al1–I28_Å": 4.53, "bonded": "Al to 2 Al and 1 Ta; I to 2 Al"}, "after": {"eV_against_the_top_on_the_structures_mesh": -0.44, "parting_Al1–I28_Å": 6.15, "bonded": "Al to 3 Al and 1 Ta; I to 2 Al"}}, "at_the_top": {"bonds_to_the_slab_Å": {"Al1–Ta(s)": [2.9], "Al1–Al(s)": [2.97, 3.03], "I28–Al(s)": [3.04, 3.21]}, "own_bonds_Å": {"Al1–C2": 2.01, "C2–C5": 1.54, "C5–C7": 1.53, "C5–C11": 1.53, "Al1–C15": 2.02, "C15–C18": 1.54, "C18–C20": 1.53, "C18–C24": 1.53}, "bader_charge_e": -0.65, "bader_charges_e": {"Al1": 1.52, "C2": -0.66, "C5": 0.07, "C7": 0.02, "C11": 0.02, "C15": -0.67, "C18": 0.09, "C20": 0.02, "C24": 0.01, "I28": -0.62}, "work_function_eV": {"clean": 4.01, "with_it": 4.19}, "d_band_centre_of_the_bonded_atoms_when_clean_eV": 0.47, "largest_move_of_a_slab_atom_Å": 0.2, "wavenumbers_cm-1": "40i 27 28 37 42 62 66 72 74 82 94 109 137 159 196 228 231 259 274 298 326 345 368 372 416 459 509 598 623 680 787 796 881 897 926 930 939 944 980 1004 1012 1042 1137 1141 1155 1162 1181 1186 1253 1284 1289 1317 1341 1342 1359 1362 1374 1381 1410 1424 1430 1432 1443 1446 1448 1451 2608 2854 2871 2886 2886 2901 2911 2927 2932 2944 2949 2971 2981 2989 2993 2995 3002 3003", "structure_Å": "Al1 0.00 0.00 1.71; C2 1.12 -1.28 2.79; H3 2.06 -1.47 2.23; H4 1.42 -0.80 3.73; C5 0.47 -2.63 3.12; H6 0.04 -3.07 2.17; C7 1.49 -3.66 3.61; H8 1.03 -4.65 3.78; H9 1.93 -3.32 4.56; H10 2.31 -3.78 2.89; C11 -0.71 -2.51 4.08; H12 -1.15 -3.50 4.29; H13 -1.51 -1.87 3.68; H14 -0.38 -2.08 5.04; C15 -1.36 1.06 2.77; H16 -1.96 0.23 3.20; H17 -2.05 1.57 2.07; C18 -1.01 2.03 3.92; H19 -1.94 2.22 4.48; C20 0.01 1.45 4.90; H21 -0.30 0.46 5.26; H22 0.13 2.11 5.77; H23 1.00 1.35 4.43; C24 -0.53 3.38 3.40; H25 0.40 3.28 2.81; H26 -1.29 3.86 2.75; H27 -0.32 4.08 4.22; I28 3.60 2.63 2.49; Ta(s) 0.17 -0.20 -1.18; Al(s) 0.42 2.36 -0.03; Al(s) -2.26 -1.07 0.00; Al(s) 5.11 3.86 0.15; Al(s) 2.67 0.70 0.10"}}, "notes": ["Whatever has over nine atoms other than H is in a wider cell than the rest. Each energy is taken against its own cell's clean slab.", "No barrier was sought between the gas and its adsorbed state."], "run_times": ["a search for a fragment's poses with the learned potential PET-MAD (140 atoms): 1,345 s on 16 vCPUs (AMD EPYC).", "a search for a step's saddles with the learned potential PET-MAD (140 atoms): 2,025 s on 16 vCPUs (Intel Xeon).", "rev-vdW-DF2 search for a saddle and its ends in our DFT code, with the learned potential PET-MAD choosing the steps, 2 runs (140 atoms): 1,811 to 4,619 s each on 16 vCPUs (Intel Xeon).", "rev-vdW-DF2 relaxation of a slab in our DFT code (112 atoms): 74 s on 16 vCPUs (AMD EPYC).", "rev-vdW-DF2 single point on a slab in our DFT code, with a search for lower electronic states, 3 runs (112 to 140 atoms): 42 to 577 s each on 16 vCPUs (AMD EPYC).", "r²SCAN+rVV10 single point on a slab in our DFT code, with a search for lower electronic states, 2 runs (112 to 140 atoms): 257 to 389 s each on 16 vCPUs (AMD EPYC, Intel Xeon).", "optB88-vdW single point on a slab in our DFT code, with a search for lower electronic states, 2 runs (112 to 140 atoms): 103 to 234 s each on 16 vCPUs (AMD EPYC, Intel Xeon).", "RPBE single point on a slab in our DFT code, with a search for lower electronic states, 2 runs (112 to 140 atoms): 89 to 144 s each on 16 vCPUs (Intel Xeon).", "searches for saddles and their ends with a learned potential, and not DFT (140 atoms): 31 s on one shared H100.", "rev-vdW-DF2 force constants of an adsorbate by finite differences in our DFT code, 5 runs (140 atoms): 1,163 to 2,182 s each on 16 vCPUs (AMD EPYC, Intel Xeon)."]}